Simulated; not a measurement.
{"formula": "YScMg4Zn2", "space_group": "P-4m2", "property": "orbital make-up of the electronic states", "method": {"name": "r²SCAN, with Löwdin's projections of the states", "program": "our DFT code", "known_error": "In our tests on 61 crystals, our DFT code and VASP agreed within 0.05 eV on a centre and 1 point on a share nine times in ten, but another choice of orbitals often changes a share by 10 to 60% of itself, and typically moves a centre by 0.1 eV, or by 0.3 for an early metal's d and 0.7 for a metal's p."}, "notes": ["Our DFT code projects the states on free atoms' orbitals, made orthogonal by Löwdin's method, and our own script averages over energy, so counts and shares are approximate.", "A shell's centre is the mean energy of the middle 80% of its filled states, over all its element's atoms, and its marks are the means around their 10% and 90% points. Its count includes its share of the bonds, so a formally empty shell has one too.", "In our tests against measurement (in arXiv:1505.05245 and arXiv:2007.11150), r²SCAN put the d states of Zn and Cd 1.6 to 3.2 eV too high.", "Energies are from the Fermi level, and states are counted down to −17 eV. A shell may have gaps between its marks, so its centre is a mean and needn't be a level. Weight in a distant band can pull a mark far out, and the centre too.", "Densities of states are of both spins, and are converged to about 5%, except beside narrow peaks and in dips. Those at the Fermi level are averaged over about 0.1 eV, so beside a steep edge they take in its tail.", "The d shells of Y and Sc are wide enough to take in part of the neighbours' states, so their weight in the filled states and at the Fermi level can be too high."], "caution": "Some of these results are doubtful; see the notes after them.", "values": {"filled_shells": {"Y 4d": {"electrons_per_atom": 3.2, "centre_eV": -1.74, "lower_mark_eV": -4.1, "upper_mark_eV": -0.5}, "Sc 3d": {"electrons_per_atom": 2.4, "centre_eV": -1.51, "lower_mark_eV": -3.7, "upper_mark_eV": -0.4}, "Zn 3d": {"electrons_per_atom": 10.0, "centre_eV": -7.33, "lower_mark_eV": -7.4, "upper_mark_eV": -7.3}}, "states_at_the_fermi_level_per_eV_per_atom": 0.39, "mean_states_per_eV_per_atom_in_ranges_from_the_fermi_level": {"−1.5 to 0 eV": 0.51, "−0.3 to 0 eV": 0.34, "0 to 0.3 eV": 0.52, "0 to 1.5 eV": 0.59}, "shares_at_the_fermi_level_percent": {"Sc 3d": 29, "Y 4d": 27, "Zn 3d": 1, "the rest": 44}, "states_at_the_fermi_level_per_eV_per_atom_of_its_element": {"Y 4d": 0.84, "Sc 3d": 0.92, "Zn 3d": 0.01}}, "structure": {"cell": {"a": 4.882, "c": 6.928}, "sites": [["Y", "1a", 0, 0, 0], ["Sc", "1c", 0.5, 0.5, 0.5], ["Mg", "1b", 0.5, 0.5, 0], ["Mg", "1d", 0, 0, 0.5], ["Mg", "2g", 0, 0.5, 0.2638], ["Zn", "2g", 0, 0.5, 0.7359]], "relaxed_in": "r²SCAN", "starting_structure": "a calculated one from the Open Quantum Materials Database"}, "ground_state": {"method": "r²SCAN", "program": "our DFT code", "energy_above_hull_meV_per_atom": 61, "magnetic_order": "none"}, "notes_on_the_results": {"notes": ["Within 1.5 eV of the Fermi level the density of states, per eV and atom and averaged over about 0.1 eV, is highest (1.19) at the upper end of that range. Within 1.5 eV of the Fermi level it is lowest (0.22) at +0.55 eV.", "The rest of the states lies in shells that aren't named, such as most elements' outer s, or in no orbital, as between the atoms. At the Fermi level it is so large that the named shells are a poor description. Most metals' empty p shells aren't projected on, so their neighbours' counts and shares take in part of that weight."]}, "run_times": {"this_property": ["Our DFT code, r²SCAN single point with density of states (8 atoms, 245 k-points, 1,960-point k-mesh for the density of states): 19 s on 16 vCPUs (AMD EPYC)."]}}